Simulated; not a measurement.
{"film": "amorphous In–Ga–Zn oxide (In:Ga:Zn = 1:3:2)", "defect": "two H in an oxygen vacancy", "series": "Pairs of H in oxygen vacancies in amorphous In–Ga–Zn oxide (In:Ga:Zn = 1:3:2), from site to site", "method": "Plane-wave PAW DFT in our DFT code, at the one k-point (¼, ¼, ¼) and at the film's own fixed lattice. r²SCAN found the structures, with the middle of a smooth cutoff at 330 eV in the searches and then at 540 eV. HSE06, DD-PBE0 and HISS are single points at those structures, at 510 eV. DD-PBE0 has 1/ε∞ = 0.294 of exact exchange, by the film's calculated ε∞, and HISS is a double range-separated hybrid. An even number of electrons was relaxed without spin, and then tested for a lower magnetic state in r²SCAN, but in the hybrids only at saddles with a narrow gap. \"HSE06, relaxed\" is no single point, but has each structure converged again in HSE06. At each charge DFT relaxed starting structures about the site, and for a full shell that stayed there a learned potential proposed more. The lowest form at the site was taken, which needn't be the lowest in the cell. Where hops were searched, it then settled, step by step, into any lower minimum that it reaches with its electrons kept, either over less than 0.2 eV or, if that minimum is no hop away, by a way no higher than its lowest hop. Values are for the settled form unless they say otherwise. At charge 0 only forms with both H on metals were searched, and others may lie lower. At +2, which was searched less widely, the pair is H₂, or one H on metal with a hydroxyl near it. A formation energy has the Fermi level at the conduction edge, counts O from ½O₂ and H from ½H₂ at rest, and has Kumagai and Oba's correction for a charge's images. A level (q/q′) is the Fermi level at which those charges tie. Levels are counted from the same method's conduction edge in the perfect cell, with its atoms at rest, so a negative one is in the gap and a positive one in the band. That edge is at Γ, from a 2×2×2 mesh. Electrons that spread over more than a quarter of the atoms are the band's, and give no value. Atoms' shares and charges, lengths and harmonic wavenumbers are r²SCAN's. A free energy adds the ideal gas and three modes for each atom that comes or goes, and no other change in the film's vibrations or edges. To see whether the glass itself had relaxed, each full shell's form was undone, with any missing O put back in the best of up to 25 holes. A form one hop away wasn't, and may include such a gain. It's the end of one of the lowest few hops, and others may end lower. In, Ga and Zn count as bonded to O within 2.65, 2.35 and 2.5 Å, and to H within 2.45, 2.2 and 2.25. A bond to O is broken or made if it passes that by 0.15 Å on both sides. Coordinates are in Å from the O, the vacant site, the H or the middle of two H.", "film's_making": "The film is modelled by 8 cubic, periodic and stoichiometric cells of 168 atoms, with no surface and no hydrogen of their own. A learned potential cooled each from a melt, at 10 K/ps from 1,900 to 700 K, at no pressure. r²SCAN relaxed the cells to zero pressure, though a cube keeps a shear stress of about 1 GPa, and aged them: it put a vacancy (neutral, and +2) or a proton at each O, or a hydride beside each metal atom, relaxed, undid that and relaxed again, and kept any form that was over 0.04 eV lower with no O–O or metal–metal bond. A wider search can still find lower ones. A sputtered or ALD film isn't made so, and its structure may differ.", "known_errors": "At 34 sites r²SCAN's search was repeated with twice the effort and another seed. Of their 60 forms, 49 kept their energy within 0.05 eV. Seven came out lower, by up to 0.4 eV (about 30% of r²SCAN's gap), and four higher, by up to 0.75. Forms in five compositions were relaxed again in cells eight times as large, in r²SCAN at the lower cutoff and with no new search. Some bare vacancies then gave their electrons to the band, and fell by 0.4 to 1.5 eV (30% of r²SCAN's gap or more), so the small cell can hold forms that a film wouldn't. They were all three neutral ones whose filled level lay within 0.3 eV of the conduction edge, three of 13 from there to 0.7, and seven of nine at +1 within 0.6, but none of 13 deeper forms. With electrons kept at the defect, 39 levels moved by 0.05 eV (root mean square; 4% of that gap), and 81 formation energies by 0.06, but 20 others, in which more than five atoms move over 0.5 Å, by 0.18 (15%). At the same structures, 16 r²SCAN levels differed in VASP by 0.04 eV, and 40 formation energies by 0.07 (root mean squares; 3 and 5% of the gap). From each method's conduction edge, 29 levels lay on average 0.57 eV higher in r²SCAN than in the RPA with G₀W₀'s edge, and 0.40 higher in HSE06 (19 and 14% of G₀W₀'s gap). DD-PBE0's and HISS's differed from the RPA's by 2 and 5% of it (root mean squares), though their gaps are 17% wider.", "lab_check": "We found no measured thermodynamic level or formation energy of this defect in an amorphous film, so those and their trends with composition are unchecked. HSE06's gap of amorphous InGaZnO₄ is 21% under measured ones, and DD-PBE0's and HISS's are 8 to 9% over.", "cell": {"atoms": "In12 Ga36 Zn24 O96", "side_Å": 12.92, "film's_density_g/cm³": 5.48}, "site": "cell 4, site 145 (In2Ga), an O that was chosen at random, apart from its cell's others", "that_O_in_the_perfect_film": {"its_metals_(and_how_many_O_each_has)": "Ga at 1.85 Å (5 O), In at 2.09 Å (5 O), In at 2.09 Å (6 O)", "Bader_charge_e": -1.28, "electron's_potential_energy_over_the_mean_at_O_eV": 0.24}, "cell's_gap_eV": {"r²SCAN": 1.77, "HSE06": 2.94, "DD-PBE0": 4.08, "HISS": 3.84, "HSE06, relaxed": 2.99}, "calculated_static_permittivity_in_the_correction": 11.3, "charges": [{"charge": "+2", "starting_structures": "31, of which 1 went to another place or bonding", "hydrogen_is": "one H on metal and a hydroxyl", "hydrogen": [{"nearest_O_Å": 2.396, "its_metals": "Ga at 1.81 Å (4 O), In at 2.00 Å (5 O), In at 2.30 Å (5 O)", "other_H_Å": 2.962, "Bader_charge_e": -0.49}, {"nearest_O_Å": 0.995, "next_O_Å": 1.63, "between_those_O_Å": 2.62, "nearest_O's_metals": "Ga at 1.90 Å (4 O), Ga at 1.96 Å (4 O)", "other_H_Å": 2.962, "Bader_charge_e": 0.63}], "from_the_chosen_site_Å": 1.39, "film's_change": {"furthest_move": "O by 0.36 Å", "bonds_broken": "1 Zn–O"}, "H's_wavenumbers_cm⁻¹": [3099, 1214, 1168, 1110, 888, 713], "formation_energy_eV": {"r²SCAN": 3.49, "HSE06": 3.8, "DD-PBE0": 4.79, "HISS": 4.8, "HSE06, relaxed": 3.84}, "of_which_the_images'_correction_in_r²SCAN_eV": 0.54, "to_add_for_a_free_energy_eV": {"for its O, against 0.2 bar of O₂": {"100 °C": -0.4}, "for its H, against 0.05 bar of H₂": {"100 °C": 0.74}, "note": "Those two gases can't be in equilibrium together. In H₂, water sets a far lower potential for O, which wasn't calculated."}}, {"charge": "+1", "starting_structures": "2, of which 1 trapped their charge elsewhere in the film and 1 gave electrons to the conduction band", "no_form": "r²SCAN found none here, and the hybrids weren't tried."}, {"charge": "0", "starting_structures": "36", "hydrogen_is": "two H on metals", "hydrogen": [{"nearest_O_Å": 2.366, "its_metals": "In at 1.69 Å (4 O), Ga at 2.15 Å (4 O), In at 2.20 Å (4 O)", "other_H_Å": 2.199, "Bader_charge_e": -0.44}, {"nearest_O_Å": 2.497, "its_metals": "Ga at 1.76 Å (4 O), In at 1.94 Å (4 O)", "other_H_Å": 2.199, "Bader_charge_e": -0.48}], "from_the_chosen_site_Å": 0.28, "film's_change": {"furthest_move": "In by 0.37 Å", "bonds_made": "1 In–O"}, "H's_wavenumbers_cm⁻¹": [1964, 1286, 1178, 903, 728, 668], "formation_energy_eV": {"r²SCAN": 4.06, "HSE06": 3.85, "DD-PBE0": 3.87, "HISS": 4.04, "HSE06, relaxed": 3.85}, "to_add_for_a_free_energy_eV": {"for its O, against 0.2 bar of O₂": {"100 °C": -0.4}, "for its H, against 0.05 bar of H₂": {"100 °C": 0.65, "250 °C": 0.89}, "note": "Those two gases can't be in equilibrium together. In H₂, water sets a far lower potential for O, which wasn't calculated."}}], "level_(+2/0)_from_the_conduction_edge_eV": {"r²SCAN": 0.29, "HSE06": 0.02, "DD-PBE0": -0.46, "HISS": -0.38, "HSE06, relaxed": 0.0}, "stable_charge_at_the_conduction_edge,_before_any_hop": {"r²SCAN": "+2", "HSE06": "+2", "DD-PBE0": "0", "HISS": "0", "HSE06, relaxed": "+2"}, "those_methods_agree_on_it": false, "formation_energy_of_this_site's_vacancy_with_no_H,_before_any_settling_elsewhere,_by_charge_eV": {"+2": {"r²SCAN": 3.43, "HSE06": 3.67, "DD-PBE0": 4.68, "HISS": 4.65, "HSE06, relaxed": 3.71}, "0": {"r²SCAN": 3.68, "HSE06": 3.46, "DD-PBE0": 3.56, "HISS": 3.92, "HSE06, relaxed": 3.46}}, "energy_of_filling_it_from_H₂,_for_each_H,_with_electrons_at_the_conduction_edge_eV": {"from charge 0 to 0": {"r²SCAN": 0.19, "HSE06": 0.2, "DD-PBE0": 0.15, "HISS": 0.06, "HSE06, relaxed": 0.19}, "from charge +2 to 0": {"r²SCAN": 0.32, "HSE06": 0.09, "DD-PBE0": -0.41, "HISS": -0.3, "HSE06, relaxed": 0.07}}, "note_on_the_runs": "A run of rough relaxations has up to four, with the time of all and the steps of the longest.", "run_times": ["rough r²SCAN relaxations of a search, in our DFT code, 21 runs (168 to 169 atoms): 41 to 582 s each on 8 vCPUs (AMD EPYC, Intel Xeon).", "relaxations with a learned potential, and not DFT, 2 runs (169 atoms): 5 s each on one shared H100.", "r²SCAN relaxation and single point, in our DFT code, 2 runs (169 atoms): 238 to 258 s each on 8 vCPUs (AMD EPYC).", "single points in HSE06, DD-PBE0, HISS, with the search for lower states, in our DFT code, 3 runs (168 to 169 atoms): 49 to 51 s each on one H200.", "HSE06 relaxation and single point, in our DFT code, 3 runs (168 to 169 atoms): 21 to 28 s each on one H200.", "r²SCAN force constants by finite differences, in our DFT code, 3 runs (168 to 169 atoms): 256 to 706 s each on 8 vCPUs (AMD EPYC).", "the molecule O₂ in each method, in our DFT code (2 atoms): 68 s on one H200.", "the molecule H₂ in each method, in our DFT code (2 atoms): 68 s on one H200.", "rough r²SCAN relaxations of a search, in our DFT code (168 atoms): 7 s on one H200.", "r²SCAN relaxation and single point, in our DFT code (168 atoms): 17 s on one H200.", "single points in r²SCAN, HSE06, DD-PBE0, HISS, with the search for lower states, in our DFT code (168 atoms): 129 s on one H200.", "single points in HSE06, with the search for lower states, in our DFT code (168 atoms): 38 s on one H200."]}